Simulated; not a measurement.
{"formula": "PtGaO4", "space_group": "I4_1md", "property": "lattice thermal conductivity", "of": {"temperature_K": 600}, "method": {"name": "the phonons' Boltzmann equation with three-phonon, four-phonon and isotope scattering but none by electrons or spins, and wave-like tunnelling between branches, on forces from r²SCAN", "program": "The DFT code, phono3py 4.13 and FourPhonon 1.3, with our own scripts for the force constants", "known_error": "In our test on six metals, against the lattice's part in published calculations that have the electrons' scattering, three came within 15% and three were about 2 to 4 times too high, and four carbides and nitrides that we checked for their high values were 4 to 9 times too high."}, "notes": ["The conductivity is a mean over directions, for the perfect lattice as it is at 0 K, whether or not that survives to this temperature.", "The force constants were fitted to the forces in 118 randomly displaced supercells, without the long-range forces of Born charges, which need a gap.", "The forces are those of the ferromagnetic state that was calculated, at 0 K. Heat that the spins carry is left out, and so is their scattering of phonons. That scattering would lower the lattice's part, above all where the spins are disordered.", "In r²SCAN the crystal has no gap, or one of under 0.1 eV. Heat that electrons carry, which is most of a good metal's, is left out, and so is their scattering of phonons. In our test, InAs, InSb and black phosphorus, whose calculated gaps are under 0.1 eV, came within 13% of their measured conductivities. Cu, TiC and θ-TaN came within 15% of the lattice's part in published calculations that have that scattering, but W was 4 times as high. Al was about 2 to 3.5 times as high as published even without it. TiN, HfN, TaC and NbC, which were checked for their high values, were 4 to 9 times as high as published lattice parts.", "The strongest bonds set the cubic forces' share, which says little of a loosely held atom.", "The carriers' medians are weighted by the heat that each mode carries, and that of the free path needn't be the product of the other two. These medians follow whichever modes still carry the heat, so more scattering can raise them.", "Branches are counted from the lowest at each wavevector.", "The phonons' mesh has 686 wavevectors, and a listed mode's share of the heat is that of all its equivalent wavevectors together. The modes nearest Γ also stand for the longer waves that the mesh misses, so their shares, and those of the lowest frequencies, depend on the mesh.", "Tunnelling between branches is in the conductivity, and is left out of the shares of the heat and of the medians.", "The crystal is taken as perfectly ordered, and any mixing of its elements on one kind of site, as in a solid solution, would usually lower the conductivity, and greatly if their masses differ widely.", "An element's sites are numbered in the order in which the structure lists them.", "The heat capacity and the diffusivity too are the vibrations' alone.", "The supercells' electrons are smeared by 0.2 eV, which weakens any anomaly that comes from the Fermi surface.", "Wavevectors q are in the reciprocal axes of the conventional cell.", "The values leave out spin–orbit coupling.", "The remaining notes are on the crystal's structure and ground state.", "Without a U, r²SCAN can turn an insulating oxide or halide with moments into a metal.", "r²SCAN can give a metal moments that are too large, or that the real one lacks, and can choose the wrong order."], "structure": {"cell": {"a": 6.37, "c": 6.157}, "sites": [["Pt", "4a", 0, 0, 0], ["Ga", "4a", 0, 0, 0.4854], ["O", "8b", 0, 0.3043, 0.4951], ["O", "8b", 0, 0.3068, 0.9935]], "relaxed_in": "r²SCAN", "starting_structure": "a calculated one from the Alexandria database"}, "values": {"conductivity_W_per_m_K": 10, "conductivity_by_axis_W_per_m_K": {"a": 9.4, "b": 9.4, "c": 11}, "isotopically_pure_conductivity_W_per_m_K": 10, "conductivity_in_100_nm_grains_W_per_m_K": 7.1, "conductivity_by_axis_within_one_100_nm_grain_W_per_m_K": {"a": 6.8, "b": 6.8, "c": 7.7}, "frequency_below_which_heat_is_carried_in_100_nm_grains_cm-1": {"50%": 105, "90%": 205}, "percent_of_heat_by_the_lowest_three_branches_in_100_nm_grains": 69, "lattice_thermal_diffusivity_mm2_per_s": 2.8, "isochoric_heat_capacity_MJ_per_m3_K": 3.62, "heat_carriers": {"median_free_path_nm": 30, "median_speed_km_per_s": 3.3, "median_lifetime_ps": 7.4, "percent_of_heat_capacity_that_carries_half_the_heat": 1.3}, "frequency_below_which_heat_is_carried_cm-1": {"50%": 83, "90%": 189}, "percent_of_heat_by_frequency_cm-1": {"0 to 25": 2, "25 to 50": 16, "50 to 75": 24, "75 to 100": 15, "100 to 125": 16, "125 to 150": 6, "150 to 175": 6, "175 to 200": 6, "200 to 225": 2, "225 to 250": 1, "over 250": 5}, "percent_of_heat_by_branch": {"1": 32, "2": 22, "3": 23, "4": 4, "5": 3, "6": 4, "7 to 36": 13}, "modes_that_carry_the_most_heat": [{"branch": 3, "at": "q = (1/7, 0, 1/7)", "equivalent_wavevectors": 8, "frequency_cm-1": 73, "speed_km_per_s": 6.5, "lifetime_ps": 14, "percent_of_heat": 3.7}, {"branch": 2, "at": "q = (1/7, 0, 0)", "equivalent_wavevectors": 4, "frequency_cm-1": 26, "speed_km_per_s": 3.5, "lifetime_ps": 76, "percent_of_heat": 3.4}, {"branch": 1, "at": "q = (1/7, 0, 1/7)", "equivalent_wavevectors": 8, "frequency_cm-1": 31, "speed_km_per_s": 3.2, "lifetime_ps": 45, "percent_of_heat": 3.0}, {"branch": 3, "at": "q = (1/7, 1/7, 1/7)", "equivalent_wavevectors": 8, "frequency_cm-1": 81, "speed_km_per_s": 6.1, "lifetime_ps": 13, "percent_of_heat": 2.7}, {"branch": 3, "at": "q = (0, 0, 1/7)", "equivalent_wavevectors": 2, "frequency_cm-1": 56, "speed_km_per_s": 7.1, "lifetime_ps": 28, "percent_of_heat": 2.6}, {"branch": 1, "at": "q = (1/7, 0, 0)", "equivalent_wavevectors": 4, "frequency_cm-1": 15, "speed_km_per_s": 2.1, "lifetime_ps": 160, "percent_of_heat": 2.5}, {"branch": 3, "at": "q = (2/7, 1/7, 1/7)", "equivalent_wavevectors": 16, "frequency_cm-1": 112, "speed_km_per_s": 5.5, "lifetime_ps": 6.3, "percent_of_heat": 1.8}, {"branch": 3, "at": "q = (1/7, 0, 0)", "equivalent_wavevectors": 4, "frequency_cm-1": 52, "speed_km_per_s": 6.8, "lifetime_ps": 11, "percent_of_heat": 1.8}], "heat_capacity_weighted_anharmonic_linewidth_percent_of_frequency": 1.9, "cubic_forces_at_classical_thermal_displacements_percent_of_harmonic": 17, "four_phonon_percent_of_heat_carrying_phonons_scattering": 8, "tunnelling_percent_of_conductivity": 5}, "ground_state": {"method": "r²SCAN", "program": "dft", "energy_above_hull_meV_per_atom": 34, "magnetic_order": "ferromagnetic"}, "notes_on_the_results": {"notes": ["The conductivity would be 9% higher without four-phonon scattering, and 1% higher in the relaxation-time approximation.", "Our own correction for the longest sound waves, which phono3py's mesh samples poorly, gives 11% of the conductivity.", "The grains' walls are taken to scatter every phonon. The conductivity in grains includes 0.46 W/(m K) of tunnelling, which was calculated again with the walls' scattering added to the modes' widths. The values by axis within one grain include tunnelling.", "Tunnelling isn't calculated again for the mean values without four-phonon scattering and with one isotope of each element, but is held at 0.46 W/(m K).", "By the fitted force constants, the lowest optical mode at Γ is 119 cm⁻¹, moving the atoms mostly perpendicular to c, with 100% of its kinetic energy on O (54% on O1 and 46% on O2); and the lowest mode of the waves that double the cell, at q = (1/2, 0, 1/2), is 94 cm⁻¹, moving the atoms mostly perpendicular to c, with 69% of its kinetic energy on Pt, 16% on Ga and 15% on O. A mode can be low because its atoms are heavy, so these shares needn't show which atom is held most loosely.", "A separate calculation of its harmonic spectrum, by frozen waves, found no imaginary mode at its own wavevectors.", "The remaining notes are on the crystal's structure and ground state.", "Spin–orbit coupling takes the ground state's density of states at the Fermi level from 0.14 to 0.20 per eV per atom."]}, "run_times": {"this_property": ["Drawing of randomly displaced supercells: 2 s on 4 vCPUs (AMD EPYC).", "r²SCAN single point, 122 runs (spin-polarised): from 19 s (48 atoms, 3×3×3 k-mesh) to 1.9 min (60 atoms, 96 k-points) on 16 vCPUs (AMD EPYC), summing to 83 min.", "phono3py and FourPhonon, phonon Boltzmann transport with three-phonon scattering and randomly sampled four-phonon processes, after a fit of force constants to given forces (12 atoms, 686 three-phonon q-points): 2.2 min on 16 vCPUs (AMD EPYC).", "Together these used 23 vCPU-hours."]}}